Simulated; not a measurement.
{"material": "amorphous Si₅₁Ti₂₅La₁₈Zr₆ oxide", "nominal_atomic_percent": {"La": 6.19, "O": 65.64, "Si": 17.53, "Ti": 8.59, "Zr": 2.06}, "how_its_cells_were_made": "The learned potential PET-MAD-S 1.6 cooled 6 melts of about 98 atoms (starting temperature 3600 to 4200 K) at 79 to 92 K/ps, with its pressure corrected to DFT's, to 45% of their starting temperature, and then to 300 K in a few ps. VASP, in r²SCAN+rVV10 without spin, then relaxed each glass's atoms and volume at 0 K. Springs kept the hot anions from pairing. So fast a quench leaves more disorder than a real glass has, and the composition may really crystallise or unmix.", "cell": "Number 6 of 6. One cell's values scatter about the glass's.", "atoms_in_the_cell": {"La": 6, "O": 65, "Si": 17, "Ti": 9, "Zr": 2}, "structure": {"method": "A learned potential's quench, last relaxed in r²SCAN+rVV10 by our DFT code.", "cubic_cell_side_angstrom": 11.138, "positions_angstrom": {"La": [[5.69, 4.13, 2.8], [1.21, 6.33, 3.29], [9.35, 7.52, 10.23], [0.22, 1.83, 9.55], [4.25, 5.08, 6.21], [9.64, 8.96, 4.66]], "O": [[3.25, 8.48, 4.23], [4.08, 3.09, 8.12], [0.54, 1.78, 4.86], [5.17, 9.86, 10.95], [2.34, 5.9, 10.56], [9.28, 0.54, 4.94], [4.01, 5.01, 1.46], [6.56, 4.39, 5.35], [3.34, 10.66, 1.37], [4.58, 1.44, 10.14], [0.97, 10.59, 2.61], [10.62, 2.41, 7.51], [11.1, 8.98, 0.04], [9.4, 9.95, 2.29], [7.71, 2.18, 6.62], [7.44, 10.71, 6.48], [0.61, 8.17, 4.8], [10.04, 3.74, 0.72], [3.23, 6.45, 8.21], [7.86, 7.94, 1.74], [9.76, 0.6, 11.01], [5.15, 6.54, 4.4], [5.01, 10.26, 4.02], [1.43, 4.38, 1.27], [8.94, 4.47, 6.63], [5.24, 1.45, 1.87], [7.44, 3.39, 1.5], [5.49, 4.04, 10.13], [2.63, 8.82, 7.36], [6.84, 1.29, 4.4], [1.18, 4.22, 4.39], [7.49, 8.69, 8.34], [4.9, 8.21, 1.96], [10.19, 1.37, 2.58], [8.09, 4.24, 10.13], [2.88, 8.51, 10.07], [7.52, 5.84, 3.33], [11.06, 6.31, 0.51], [1.82, 3.89, 7.31], [3.83, 3.83, 4.22], [1.13, 0.88, 0.63], [11.06, 5.66, 6.88], [9.57, 3.11, 4.58], [6.21, 6.78, 6.83], [2.44, 6.42, 5.55], [4.99, 8.35, 8.55], [8.22, 9.65, 11.04], [8.72, 10.93, 8.79], [9.64, 9.31, 6.91], [7.12, 0.88, 10.68], [6.96, 8.35, 4.4], [8.98, 6.43, 8.37], [6.67, 4.22, 7.88], [9.96, 6.9, 3.04], [6.85, 10.49, 1.96], [2.26, 7.92, 1.37], [3.0, 2.07, 5.92], [2.09, 1.39, 8.44], [0.36, 4.3, 9.87], [2.56, 1.64, 2.82], [8.52, 5.77, 0.93], [8.81, 6.86, 5.71], [3.02, 3.44, 10.58], [0.47, 7.22, 9.2], [6.56, 6.39, 9.43]], "Si": [[3.4, 8.06, 8.56], [8.55, 6.58, 2.35], [6.74, 4.75, 9.39], [8.34, 9.89, 7.59], [8.46, 4.15, 0.59], [8.04, 9.51, 1.53], [2.09, 0.42, 1.89], [2.68, 2.46, 7.44], [7.82, 0.92, 5.63], [0.14, 4.72, 0.3], [6.34, 7.53, 8.25], [8.42, 0.01, 10.35], [9.46, 6.02, 6.94], [2.85, 4.73, 0.43], [4.33, 2.97, 9.74], [10.22, 1.71, 4.16], [7.47, 3.77, 6.53]], "Ti": [[2.2, 8.16, 5.66], [1.23, 7.76, 10.97], [2.33, 2.75, 4.29], [6.95, 6.68, 5.0], [5.89, 0.36, 3.17], [5.46, 0.45, 0.23], [10.72, 0.01, 1.52], [3.78, 8.98, 0.73], [4.99, 8.39, 3.73]], "Zr": [[1.38, 5.6, 8.59], [10.94, 3.6, 6.06]]}}, "density": {"method": "The volume that VASP's r²SCAN+rVV10 gave after the learned potential's quench.", "known_error": "It was 4% from the measured density (root mean square) in 45 oxide glasses and dense films.", "g_per_cm3": 3.56}, "thermal_conductivity": {"method": "Calculated by the harmonic theory of Allen and Feldman, in r²SCAN+rVV10 without spin, by our plane-wave PAW DFT code. That relaxed the cell's atoms again at its volume, to 0.003 eV/Å, and found its force constants by perturbation theory, at 500 eV and Γ. They were interpolated to 4×4×4 wavevectors, with the long-ranged forces of the Born charges. A mode's diffusivity sums its couplings to the others by the heat flux, and we gave that sum's delta function a Gaussian's standard deviation of 1.3 meV, which is four spacings of the lower half of the modes. The modes have Bose–Einstein statistics, and the structure is frozen at every temperature. Anharmonicity, the long free paths of sound waves, any electrons' heat and a film's interfaces are left out.", "known_error": "It usually reads low, and it failed its check on films. For about 55 bulk oxide glasses at room temperature, it gave a median 0.8 of the measured value, and 0.65 to 1.1 for eight in ten. About a quarter of those were measured as diffusivities, which we multiplied by our own heat capacities. For 19 oxide and nitride films the median was 0.8 too, but that range was 0.5 to 1.6, and it predicted the changes between one laboratory's films no better than assuming none. In–Zn and In–Ga–Zn oxides read 0.45 to 0.75, and no oxide of Hf or Zr could be checked. Other temperatures are nearly unchecked, and the cold values can be much lower still, as Si₃N₄'s was at 100 K.", "cautions": ["Some of these results are doubtful; see the notes after them."], "at_300_k_w_per_m_k": 0.715, "along_x_y_and_z_at_300_k_w_per_m_k": [0.783, 0.583, 0.779], "by_temperature_w_per_m_k": {"100 K": 0.365, "150 K": 0.5, "200 K": 0.595, "250 K": 0.663, "300 K": 0.715, "400 K": 0.784, "500 K": 0.826, "600 K": 0.853}, "notes_on_the_results": {"cautions": ["In this cell, some interpolated modes away from Γ are imaginary, and are left out."]}}, "dielectric_response": {"method": "Perturbation theory in r²SCAN+rVV10 by our DFT code, on a shifted 2×2×2 mesh, with the ions' part from the harmonic modes at Γ. One soft mode can dominate that part in a cell.", "known_error": "These weren't themselves checked against measurements. In 356 oxide cells both constants were a median 2% above those of a method in VASP, whose static constant erred by about 25% against measured oxides. That one was 1.6 to 1.8 times too high for five of nine films with much La or Zr, and only 0.4 to 0.6 of the four highest measured constants, those of Nb₂O₅, SrTa₂O₆, LaLuO₃ and a bismuth borate.", "electronic_dielectric_constant": 3.21, "static_dielectric_constant": 12.8, "mean_born_charges_e": {"La": 4.11, "O": -2.0, "Si": 3.44, "Ti": 4.26, "Zr": 4.42}}, "run_times": ["r²SCAN+rVV10 relaxation, perturbation theory with a field and Allen–Feldman sums in our DFT code (99 atoms): 529 s on 16 vCPUs (AMD EPYC)."]}